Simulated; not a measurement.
{"formula": "Mg14CoNi", "space_group": "Amm2", "property": "Bader charges", "method": {"name": "r²SCAN, with Bader's analysis of the density", "program": "our DFT code", "known_error": "In our tests on over 100 crystals, our DFT code's and VASP's mean charges of an element differed by 0.01 e in the median, and by about 0.3 e at most, in perchlorates, where our DFT code's match a calculation with all the electrons."}, "notes": ["Sites are numbered by element in the order of the structure's list, and are given only where an element's atoms differ by 0.05 e or more.", "A Bader charge is not an oxidation state: in a salt it's usually smaller, and in an alloy it also counts how the atoms share the space.", "Our own script averages the atoms' charges, and gives any maximum of the density on a bond between two like atoms of a non-metal or metalloid to those atoms.", "Electrons between the atoms, as in an electride, count as an atom's unless the density has a maximum there.", "The remaining notes are on the crystal's structure and ground state.", "r²SCAN puts the magnetic metals Cr, Fe and Co too low in energy beside many of their compounds, so one that has been made can seem unstable, most of all where that element is among its competing phases.", "r²SCAN can give a metal moments that are too large, or that the real one lacks, and can choose the wrong order."], "caution": "The crystal's structure or ground state is in some doubt; see the notes after the results.", "values": {"mean_charges_e": {"Mg": 0.58, "Co": -4.06, "Ni": -3.79}, "charges_of_unlike_sites_e": {"Mg1": -0.03, "Mg2": -0.56, "Mg3": -0.43, "Mg4": 0.83, "Mg5": 0.13, "Mg6": 1.4, "Mg7": 1.21}, "mean_basin_volumes_Å3": {"Mg": 15.8, "Co": 51.2, "Ni": 46.5}, "electrons_outside_the_atoms_per_formula_unit": 0.28}, "structure": {"cell": {"a": 9.55, "b": 7.019, "c": 9.593}, "sites": [["Mg", "2a", 0, 0, 0], ["Mg", "2a", 0, 0, 0.4869], ["Mg", "4c", 0.2431, 0, 0.2446], ["Mg", "4c", 0.2637, 0, 0.7355], ["Mg", "4d", 0, 0.2345, 0.7436], ["Mg", "4e", 0.5, 0.2645, 0.7358], ["Mg", "8f", 0.2868, 0.2417, 0.9885], ["Co", "2b", 0.5, 0, 0.4897], ["Ni", "2b", 0.5, 0, -0.0328]], "relaxed_in": "r²SCAN", "starting_structure": "a calculated one from the Alexandria database"}, "ground_state": {"method": "r²SCAN", "program": "our DFT code", "energy_above_hull_meV_per_atom": 91, "magnetic_order": "ferromagnetic"}, "notes_on_the_results": {"notes": ["The density has maxima away from the nuclei, whose 0.28 electrons per formula unit belong to no atom.", "The remaining notes are on the crystal's structure and ground state.", "The crystal's relaxation moved far from the starting structure.", "Learned potentials relaxed some other structures of this formula and put them higher, and DFT didn't calculate them, so one may still be lower."]}, "run_times": {"this_property": ["Our DFT code, r²SCAN single point with Bader charges (16 atoms, 768 k-points, spin-polarised): 2.1 min on 16 vCPUs (AMD EPYC)."]}}